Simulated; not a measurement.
{"formula": "Sc2FeC2", "space_group": "C2/m", "property": "band gap", "method": {"name": "HSE06, without phonons or spin–orbit coupling", "program": "dft", "known_error": "In our tests HSE06 closed several narrow gaps, of up to 0.3 eV, and an optical one of 0.75 eV. A zero can also be false where the real crystal has a lower symmetry."}, "notes": ["The remaining notes are on the crystal's structure and ground state.", "r²SCAN puts the magnetic metals Cr, Fe and Co too low in energy beside many of their compounds, so one that has been made can seem unstable, most of all where that element is among its competing phases.", "r²SCAN can give a metal moments that are too large, or that the real one lacks, and can choose the wrong order."], "structure": {"cell": {"a": 10.267, "b": 4.668, "c": 6.364, "beta": 118.68}, "sites": [["Sc", "4i", 0.0328, 0, 0.2639], ["Sc", "4i", 0.3232, 0, 0.9026], ["Fe", "4i", 0.3663, 0, 0.3752], ["C", "4i", 0.1779, 0, 0.0981], ["C", "4i", 0.4825, 0, 0.7128]], "relaxed_in": "r²SCAN", "starting_structure": "a calculated one, made by putting other elements into a structure from the Materials Project or the Crystallography Open Database and relaxing it with the learned potential PET-OMat"}, "values": {"band_gap_eV": 0.0}, "ground_state": {"method": "r²SCAN", "program": "dft", "energy_above_hull_meV_per_atom": 32, "band_gap_eV": 0.0, "magnetic_order": "antiferromagnetic"}, "run_times": {"this_property": ["HSE06 single point with band energies (20 atoms, 64 k-points, bands at 15 k-points, spin-polarised): 71 s on 16 vCPUs (AMD EPYC).", "HSE06 single point (20 atoms, 64 k-points, spin-polarised): 46 s on 16 vCPUs (AMD EPYC).", "Together these used 31 vCPU-minutes."]}}